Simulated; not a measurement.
{"formula": "BaAgZn2", "space_group": "Cmcm", "property": "orbital make-up of the electronic states", "method": {"name": "r²SCAN, with Löwdin's projections of the states", "program": "our DFT code", "known_error": "In our tests on 61 crystals, our DFT code and VASP agreed within 0.05 eV on a centre and 1 point on a share nine times in ten, but another choice of orbitals often changes a share by 10 to 60% of itself, and typically moves a centre by 0.1 eV, or by 0.3 for an early metal's d and 0.7 for a metal's p."}, "notes": ["Our DFT code projects the states on free atoms' orbitals, made orthogonal by Löwdin's method, and our own script averages over energy, so counts and shares are approximate.", "A shell's centre is the mean energy of the middle 80% of its filled states, over all its element's atoms, and its marks are the means around their 10% and 90% points. Its count includes its share of the bonds, so a formally empty shell has one too.", "In our tests against measurement (in arXiv:1505.05245 and arXiv:2007.11150), r²SCAN put the d states of Zn and Cd 1.6 to 3.2 eV too high.", "Energies are from the Fermi level, and states are counted down to −12 eV, or −17 for Ba 5p and Zn 3d. A shell may have gaps between its marks, so its centre is a mean and needn't be a level. Weight in a distant band can pull a mark far out, and the centre too.", "Densities of states are of both spins, and are converged to about 5%, except beside narrow peaks and in dips. Those at the Fermi level are averaged over about 0.1 eV, so beside a steep edge they take in its tail.", "The empty d shell of Ba is projected on for the shares, and not for the counts.", "The d shell of Ba is wide enough to take in part of the neighbours' states, so its weight at the Fermi level can be too high.", "These states are calculated without spin–orbit coupling, which would split Ba 5p."], "caution": "Some of these results are doubtful; see the notes after them.", "values": {"filled_shells": {"Ba 5p": {"electrons_per_atom": 6.0, "centre_eV": -14.23, "lower_mark_eV": -14.4, "upper_mark_eV": -14.0}, "Ag 4d": {"electrons_per_atom": 9.9, "centre_eV": -5.37, "lower_mark_eV": -6.5, "upper_mark_eV": -4.8}, "Zn 3d": {"electrons_per_atom": 10.0, "centre_eV": -7.41, "lower_mark_eV": -7.7, "upper_mark_eV": -6.9}}, "states_at_the_fermi_level_per_eV_per_atom": 0.5, "mean_states_per_eV_per_atom_in_ranges_from_the_fermi_level": {"−1.5 to 0 eV": 0.41, "−0.3 to 0 eV": 0.47, "0 to 0.3 eV": 0.52, "0 to 1.5 eV": 0.53}, "shares_at_the_fermi_level_percent": {"Ba 5d": 40, "Ag 4d": 2, "Zn 3d": 1, "the rest": 58}, "states_at_the_fermi_level_per_eV_per_atom_of_its_element": {"Ba 5d": 0.79, "Ag 4d": 0.034, "Zn 3d": 0.005}}, "structure": {"cell": {"a": 4.289, "b": 11.905, "c": 7.86}, "sites": [["Ba", "4c", 0, 0.0435, 0.25], ["Ag", "4c", 0, 0.7719, 0.25], ["Zn", "8f", 0, 0.3161, 0.0605]], "relaxed_in": "r²SCAN", "starting_structure": "a calculated one from the Alexandria database"}, "ground_state": {"method": "r²SCAN", "program": "our DFT code", "energy_above_hull_meV_per_atom": 74, "magnetic_order": "none"}, "notes_on_the_results": {"notes": ["Within 1.5 eV of the Fermi level the density of states, per eV and atom and averaged over about 0.1 eV, is highest (0.62) at +0.80 eV. Within 1.5 eV of the Fermi level it is lowest (0.29) at −1.45 eV.", "The rest of the states lies in shells that aren't named, such as most elements' outer s, or in no orbital, as between the atoms. At the Fermi level it is so large that the named shells are a poor description. Most metals' empty p shells aren't projected on, so their neighbours' counts and shares take in part of that weight."]}, "run_times": {"this_property": ["Our DFT code, r²SCAN single point with density of states, 2 runs (8 atoms, 405 k-points, 2,304-point k-mesh for the density of states): 47 to 56 s each on 16 vCPUs (Intel Xeon).", "Of these, the runs added for the analysis of the shells (methods run: r²SCAN) used 15 vCPU-minutes.", "Of these, the runs added for the analysis of the Fermi level (methods run: r²SCAN) used 13 vCPU-minutes.", "A calculation may also rest on runs that weren't added for it."]}}